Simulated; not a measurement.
{"formula": "IrSi2", "space_group": "Fm-3m", "property": "Mössbauer parameters", "of": {"nucleus": "193Ir"}, "method": {"name": "r²SCAN", "program": "dft", "known_error": "In our tests its isomer shifts missed 7 measured ones by 0.12 mm/s on average, of a range of 2.5, but none was in an alloy."}, "notes": ["The parameters are for atoms at rest. They are calculated with harder PAW data than usual. Velocities are for the γ ray of 73 keV.", "The isomer shift is against Ir metal, from the density at the nucleus by a straight line that is fitted to the measured shifts of 7 sites. So few sites make the known error itself unsure, and five of them are complex ions, which we calculated in salts of our own choice.", "The values leave out spin–orbit coupling."], "values": {"sites": {"Ir": {"isomer_shift_mm_per_s": 1.21, "quadrupole_splitting_mm_per_s": 0}}}, "structure": {"cell": {"a": 5.677}, "sites": [["Ir", "4a", 0, 0, 0], ["Si", "8c", 0.25, 0.25, 0.25]], "relaxed_in": "r²SCAN", "starting_structure": "a calculated one from the Materials Project"}, "ground_state": {"method": "r²SCAN", "program": "dft", "energy_above_hull_meV_per_atom": 58, "magnetic_order": "none"}, "notes_on_the_results": {"notes": ["By Löwdin's projections, Ir's d orbitals hold 8.16 electrons. These counts move charge from anions to cations, so they compare only between sites with like neighbours, and to about 0.03 electron."]}, "run_times": {"this_property": ["r²SCAN single point with electric field gradients, 2 runs (3 atoms, 800 eV cutoff): 13 s (20×20×20 k-mesh) and 22 s (28×28×28 k-mesh) on 4 vCPUs (AMD EPYC).", "r²SCAN single point (3 atoms, 17×17×17 k-mesh): 5 s on 4 vCPUs (AMD EPYC).", "Together these used 2.7 vCPU-minutes."]}}